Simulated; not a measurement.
{"formula": "Sr12As5N2", "space_group": "C2/m", "property": "magnetic ground state among collinear orders", "method": {"name": "r²SCAN+rVV10", "program": "dft", "known_error": "On metals with no moment on V to Ni or in an f shell in our tests, it told rightly whether a magnet has a net moment or is an antiferromagnet in 4 of 7, gave moments to 7 of 18 that have no magnetic order, and made weak magnets' moments several times too large. Its competing phases and elements may have used any of our builds. Put on one zero, their energies agreed within 0.13 meV per atom in nine of ten, but about one magnetic run in fifty ended in another state."}, "notes": ["The moments are spins alone, and a site's is that within a sphere whose radius is about 0.4 of its atom's shortest bond.", "A label such as Sr1 counts that element's sites, in the structure's order.", "The polarisation is averaged over about 0.1 eV."], "caution": "Some of these results are doubtful; see the notes after them.", "structure": {"cell": {"a": 17.02, "b": 7.844, "c": 9.711, "beta": 106.56}, "sites": [["Sr", "4i", 0.0036, 0, 0.3234], ["Sr", "4i", 0.4988, 0, 0.3148], ["Sr", "8j", 0.1498, 0.251, 0.0721], ["Sr", "8j", 0.1618, 0.2568, 0.5832], ["As", "2a", 0, 0, 0], ["As", "4i", 0.3068, 0, 0.1511], ["As", "4i", 0.314, 0, 0.6603], ["N", "4h", 0, 0.2471, 0.5]], "relaxed_in": "r²SCAN+rVV10", "starting_structure": "a calculated one from the Alexandria database"}, "values": {"magnetic_order": "ferromagnetic", "kind_of_order_is_decided_in_this_method": false, "net_moment_μB_per_formula_unit": 2.78, "magnetisation_T": 0.052, "site_moments_μB": {"Sr1": 0.05, "Sr3": 0.03, "As1": 0.05}, "spin_polarisation_at_fermi_level_percent": 79, "list_of_orders": [{"order": "parallel spins", "energy_meV_per_magnetic_atom": 0}, {"order": "no moments", "energy_meV_per_magnetic_atom": 22}]}, "ground_state": {"method": "r²SCAN+rVV10", "program": "dft", "energy_above_hull_meV_per_atom": 74}, "notes_on_the_results": {"notes": ["By their coarse meshes of k-points, the list's energies can be several meV off.", "The magnetic order is undecided, since a rougher run with opposed spins, which are slight within the atomic spheres, ended near or below parallel spins and wasn't followed up. The values are for the lowest of the other states. DFT often gives a metal weak moments that the real one lacks, so this one's may not be real.", "No state is clearly lower than this one, of those found from six collinear starts. The list's distances and energies, per magnetic atom, are from rougher runs with fewer k-points, on the structure relaxed from parallel spins. With the two compared states relaxed and with the full k-points, the best other state lies 22 meV per magnetic atom higher. Most of the moment lies outside the spheres of the atoms that count as magnetic, so these energies aren't couplings between those atoms' spins. One rougher run, whose opposed spins are slight within the atomic spheres, ended 0.2 meV per magnetic atom below parallel spins, and isn't counted among the other states. So parallel spins may lead by less or not at all. The atoms that count as magnetic here are 5/6 of the Sr, 3/5 of the As and all of the N."]}}